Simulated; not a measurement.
{"formula": "CaNi5Ga2", "space_group": "Immm", "property": "plasma frequency and Fermi velocity", "method": {"name": "r²SCAN", "program": "The DFT code and BoltzTraP2 26.3.1", "known_error": "In our tests on 28 metals, its plasma frequencies missed the measured ones by 13% in the median and were mostly too high, most of all in the magnets Fe and FeSn, at 1.7 and 2.6 times the measured."}, "notes": ["BoltzTraP2 interpolated the bands from 298 irreducible k-points. The sums over the Fermi surface are at 300 K, without spin–orbit coupling. The plasma frequency is Drude's, unscreened. All electrons are taken to have one mean free path λ, which isn't calculated. Correlations that make electrons heavier are left out."], "values": {"plasma_frequency_eV": 3.99, "rms_fermi_velocity_1e5_m_per_s": 4.62, "resistivity_times_mean_free_path_1e-16_ohm_m2": 14.9, "lowest_plasma_frequency_eV": 2.87, "highest_plasma_frequency_eV": 4.8, "resistivity_times_mean_free_path_along_best_axis_1e-16_ohm_m2": 10.7, "resistivity_times_mean_free_path_along_worst_axis_1e-16_ohm_m2": 25.5}, "structure": {"cell": {"a": 3.644, "b": 6.595, "c": 9.314}, "sites": [["Ca", "2a", 0, 0, 0], ["Ni", "2d", 0.5, 0, 0.5], ["Ni", "8l", 0, 0.1845, 0.3629], ["Ga", "4j", 0.5, 0, 0.2533]], "relaxed_in": "r²SCAN", "starting_structure": "a calculated one from the Alexandria database"}, "ground_state": {"method": "r²SCAN", "program": "dft", "energy_above_hull_meV_per_atom": 122, "magnetic_order": "none"}, "notes_on_the_results": {"notes": ["The plasma frequency is 4.80 eV along b, 4.06 along a and 2.87 along c, with a root mean square of 3.99. On their own k-mesh, these sums have 0.40 states per eV and atom at the Fermi level.", "The resistivity times λ is 10.7 × 10⁻¹⁶ Ω m² along b, 14.5 along a and 25.5 along c, with a harmonic mean of 14.9."]}, "run_times": {"this_property": ["r²SCAN single point with band energies (8 atoms, 432 k-points, bands at 120 k-points): 36 s on 4 vCPUs (Intel Xeon).", "r²SCAN single point with band energies, 2 runs (8 atoms, 432 k-points): 10 s (bands at 320 k-points) and 14 s (bands at 298 k-points) on 16 vCPUs (AMD EPYC).", "BoltzTraP2, band interpolation and Boltzmann transport, 2 runs (8 atoms, 6 bands): 6 s (298 irreducible k-points) and 7 s (120 irreducible k-points) on 4 vCPUs (Intel Xeon).", "Together these used 9.7 vCPU-minutes."]}}